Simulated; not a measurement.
{"formula": "BaPdO3", "space_group": "P6_3mc", "property": "electronic permittivity and Born charges", "method": {"name": "HSE06 perturbation theory, with the ions held, on the structure from r²SCAN", "program": "dft", "known_error": "In our tests of HSE06 on 19 crystals without moments, the electronic permittivity was typically 2% from the measured one, and at worst 35% too low."}, "notes": ["The indices and the reflectance, at normal incidence, hold well below the gap and above the vibrations, and the polarisability is by Clausius and Mossotti's relation. A single permittivity is a mean over directions, and the single index and the reflectance follow from the mean electronic permittivity. The principal indices are listed lowest first, and the birefringence is their spread.", "Tensors have x along a and y in the plane of a and b, and a Born tensor is that of the atom at its site's listed position, with a row for each direction of the field.", "The structure's stability wasn't tested in HSE06.", "The remaining notes are on the crystal's structure and ground state.", "In our tests on compounds of Rh, Ir, Pd, Pt or Au with oxygen or a halogen, the gap in r²SCAN was typically 30 to 50% narrower than HSE06's, which may itself be too wide."], "caution": "The crystal's structure or ground state is in some doubt; see the notes after the results.", "structure": {"cell": {"a": 5.72, "c": 5.326}, "sites": [["Ba", "2b", "1/3", "2/3", 0], ["Pd", "2a", 0, 0, 0.1528], ["O", "6c", 0.1525, 0.8475, 0.401]], "relaxed_in": "r²SCAN", "starting_structure": "a calculated one from the Open Quantum Materials Database"}, "values": {"electronic_permittivity": 5.03, "refractive_index": 2.24, "principal_refractive_indices": [1.983, 1.983, 2.688], "birefringence": 0.705, "reflectance_below_the_gap": 0.147, "electronic_polarisability_Å3_per_formula_unit": 10.3, "electronic_permittivity_tensor": [[3.93, 0, 0], [0, 3.93, 0], [0, 0, 7.22]], "born_charges_e": [{"site": "Ba", "mean": 2.96, "tensor": [[3.18, 0, 0], [0, 3.18, 0], [0, 0, 2.52]]}, {"site": "Pd", "mean": 3.06, "tensor": [[1.49, 0, 0], [0, 1.49, 0], [0, 0, 6.18]]}, {"site": "O", "mean": -2.01, "tensor": [[-1.81, 0.43, 0.2], [0.43, -1.31, -0.12], [0.16, -0.1, -2.9]]}]}, "ground_state": {"method": "r²SCAN", "program": "dft", "energy_above_hull_meV_per_atom": 16, "magnetic_order": "none"}, "notes_on_the_results": {"notes": ["The remaining notes are on the crystal's structure and ground state.", "The crystal lies 16 meV per atom above another structure of this formula, one built by analogy with a form of BaMnO₃, in space group P6_3cm."]}, "run_times": {"this_property": ["HSE06 single point (10 atoms, 36 k-points): 8 s on 16 vCPUs (AMD EPYC).", "HSE06 DFPT permittivity and Born charges with their ground state (10 atoms, 36 k-points, further k-points of its own for the field's response): 48 s on 16 vCPUs (Intel Xeon).", "Together these used 15 vCPU-minutes."]}}